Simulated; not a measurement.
{"formula": "Y3Au3Bi4", "space_group": "I-43d", "property": "point defect", "of": {"defect": "interstitial H"}, "method": {"name": "DD-RSH-CAM supercell at one k-point, with the atoms held where r²SCAN+rVV10 left them after a search in PBEsol, and corrected for its size", "program": "VASP 6.6.1, with our DFT code for the band gap and the permittivities, and pydefect 0.10.1 for the correction"}, "notes": ["Charges from +1 to −1 were calculated, in a supercell of 60 atoms whose images lie 10.1 Å apart. There, at one mean-value k-point, away from Γ, VASP relaxed eleven defect structures with PBEsol, and then, with r²SCAN+rVV10, the best at each charge that the defect held. A relaxation stops, often at its first step in the second functional, once it is predicted to gain under 4 meV more in the first or 8 meV in the second, and that gain is counted. One that runs out of steps may have up to 50 meV left. The size correction (after Kumagai and Oba) uses a static permittivity of 38.", "Only its likeliest places were calculated, so a lower one may have been missed. Only the nearest neighbours are listed, so longer bonds may be left out.", "The remaining notes are on the crystal's structure and ground state.", "Without spin–orbit coupling, the gap in r²SCAN+rVV10 of a compound of Pb, Bi or Po can be far wider than the real one, as it is in PbTe and Bi₂Te₃.", "With spin–orbit coupling a gap in r²SCAN+rVV10 is usually too narrow, so it needn't be nearer the real one than the gap without."], "caution": "Some of these results are doubtful; see the notes after them.", "values": {"host_band_gap_eV": 0.6, "stable_charges": [1, -1], "further_charges_may_be_stable": true, "transition_levels": [{"charges": "+1/-1", "above_valence_band_eV": 0.51, "below_conduction_band_eV": 0.09}]}, "structure": {"cell": {"a": 10.061}, "sites": [["Y", "12a", 0.375, 0, 0.25], ["Au", "12b", 0.875, 0, 0.25], ["Bi", "16c", 0.0904, 0.0904, 0.0904]], "relaxed_in": "r²SCAN+rVV10", "starting_structure": "a calculated one from the Alexandria database"}, "ground_state": {"method": "r²SCAN+rVV10", "program": "our DFT code", "energy_above_hull_meV_per_atom": 0, "magnetic_order": "none"}, "notes_on_the_results": {"notes": ["VASP then ran DD-RSH-CAM on three of the defect's structures and on the perfect cell, with the atoms held. Those are the states that were stable in r²SCAN or might become so, and the hybrid hasn't tested any other charge. The valence-band top is the perfect cell's highest level, moved by r²SCAN's step from its k-point to the true top, and the gap of 0.6 eV is DD-RSH-CAM's by our DFT code. These values leave out spin–orbit coupling, which narrows the ground state's gap by 0.18 eV. DD-RSH-CAM's share of exact exchange falls from 100% at short range to 3% at long range, which is the inverse of the crystal's electronic permittivity, and is half way between at 0.4 Å. Where a band edge is made of d levels whose shell isn't full, DD-RSH-CAM's gap can be far too wide: by 1 to 3 eV in the monoxides from MnO to NiO (Liu et al., 2020, J. Phys.: Condens. Matter 32, 015502). In our tests it is 0.7 eV too wide in TiO₂, whose shell is empty, and in LiCoO₂, whose cobalt has no moment, it is 6.5 eV where HSE06 gives 4.2.", "As the Fermi level rises through the gap, the defect's charge goes from +1 to −1. (+1/−1) lies 0.51 eV above the valence-band top and 0.09 eV below the conduction-band bottom. It takes more than one electron at once, but there the charge 0 lies 0.01 eV higher, so near that a negative U isn't shown.", "Counting from the valence-band top, the study from r²SCAN+rVV10's energies, in HSE06's gap of 0.7 eV, has (+1/0) at 0.65 eV; (0/−1) at 0.66 eV. That puts (+1/0) 0.09 eV and (0/−1) 0.08 eV below HSE06's conduction-band bottom.", "At a charge of +1, it has 1 Au at 1.79 Å and 2 Y at 2.40 to 2.43 Å. At a charge of −1, it has 1 Au at 1.94 Å and 2 Y at 2.21 to 2.25 Å.", "The level (+1/−1) lies so near the conduction-band bottom that the charge −1 may not be stable.", "The remaining notes are on the crystal's structure and ground state.", "The ground state's band edges weren't searched for again with spin–orbit coupling, so its gap with that may be too wide."], "on_the_method": {"known_error": "This sort of defect wasn't checked systematically, but donors' levels deeper than 0.1 eV were 0.4 eV from measured ones on average, and anion vacancies' 0.2 eV."}}, "run_times": {"this_property": ["Our DFT code, r²SCAN DFPT permittivity and Born charges with their ground state (20 atoms, 5×5×5 k-mesh, further k-points of its own for the field's response): 95 s on 16 vCPUs (AMD EPYC).", "Our DFT code, RPA@r²SCAN dielectric matrix at one q-point with its ground state (20 atoms, 1 k-point, 2,124 empty bands, 100 eV screening cutoff): 71 s on 16 vCPUs (AMD EPYC).", "Our DFT code, DD-RSH-CAM single point (20 atoms, 3×3×3 k-mesh): 2.2 min on 16 vCPUs (AMD EPYC).", "Our DFT code, DD-RSH-CAM's screened stand-in single point with band energies (20 atoms, 3×3×3 k-mesh, bands at 3 k-points): 3.3 min on 16 vCPUs (AMD EPYC).", "Our DFT code, r²SCAN single point, 2 runs (20 atoms): 17 s (3×3×3 k-mesh) and 31 s (5×5×5 k-mesh) on 4 vCPUs (AMD EPYC).", "Our DFT code, r²SCAN single point with band energies, 3 runs (20 atoms, 4×4×4 k-mesh): from 13 s (bands at 20 k-points) to 18 s (bands at 19 k-points) on 16 vCPUs (AMD EPYC), summing to 47 s.", "Our DFT code, r²SCAN single point with band energies (20 atoms, 32 k-points, bands at 4 k-points): 23 s on 4 vCPUs (AMD EPYC).", "Our DFT code, HSE06 single point with band energies (20 atoms, 3×3×3 k-mesh, bands at 3 k-points): 2.8 min on 16 vCPUs (AMD EPYC).", "Our DFT code, r²SCAN DFPT Γ-point phonons, permittivity and Born charges with their ground state (20 atoms, 5×5×5 k-mesh, further k-points of its own for the field's response): 4.3 min on 16 vCPUs (AMD EPYC).", "pydefect, finite-size charge corrections, 13 runs: 2 to 3 s each on 4 vCPUs (AMD EPYC), summing to 31 s.", "Its runs, timed or not, include those on the perfect crystal, and the semilocal search for the defect's structures."]}}